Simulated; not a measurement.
{"subject": "3C-SiC with Sn on 3.7% of the C sites (1.8×10²¹ cm⁻³)", "series": ["Dopants on 3.7% of the C sites of 3C-SiC (1.8×10²¹ cm⁻³)", "Sn on C in 3C-SiC"], "host": {"name": "3C-SiC", "space_group": "F-43m", "conventional_vectors_ang": {"a": [4.357, 0.0, 0.0], "b": [0.0, 0.0, 4.357], "c": [0.0, -4.357, 0.0]}, "about": "Its lattice was relaxed beforehand in our DFT code, with r²SCAN.", "conduction_edge_at": "X", "valence_edge_at": "Γ"}, "cell": {"about": "One neutral dopant in a periodic cell with the undoped lattice, so the dopants form an ordered array, all of them substitutional, with no pairs, clusters or compensating defects. It doesn't show whether so much can be dissolved, or how much of it would be active in a real sample. In particular, one neutral dopant can't form a negative DX centre by taking another's electron.", "formula": "Si27C26Sn", "nearest_dopants_apart_ang": 9.2, "vectors_ang": [[0.0, 6.535, 6.535], [6.535, 0.0, 6.535], [6.535, 6.535, 0.0]]}, "structure": {"method": "r²SCAN in VASP 6.6.1 (our patched build), on a k-mesh of 3×3×3, through Γ, with our own optimiser. PBEsol first relaxed 6 starts with no symmetry in a cell of 64 atoms: the dopant on its site, with its neighbours moved out or in, with a bond broken in either of two ways, and shaken. r²SCAN then relaxed the lowest few there, each with the symmetry that it nearly had, and the best once more with no symmetry and a bond stretched. The lowest, and up to three others that might be lower at this concentration, were then relaxed in this cell. A form with less symmetry is taken only if it's lower by about 0.03 eV. In r²SCAN, a dopant whose valence differs from the replaced atom's began with a moment, and unless one is given lost it, or was lower without it. A hybrid's own relaxation, which wasn't run, might trap a carrier that this leaves free.", "site": "C site, beside 4 Si", "point_group": "-43m", "keeps_the_site's_symmetry": true, "dopant's_move_ang": 0.0, "bonds_ang": ["Si 2.248", "Si 2.248", "Si 2.248", "Si 2.248"], "the_replaced_atom's_bonds_ang": ["Si 1.887", "Si 1.887", "Si 1.887", "Si 1.887"], "atoms_near_the_dopant_ang": ["Sn 0.000 0.000 0.000", "Si -1.298 -1.298 -1.298", "Si 1.298 1.298 -1.298", "Si 1.298 -1.298 1.298", "Si -1.298 1.298 1.298", "C 2.229 2.229 0.009", "C -2.229 -2.229 0.009", "C 2.229 0.009 2.229", "C -0.009 -2.229 2.229", "C -2.229 0.009 -2.229", "C -0.009 2.229 -2.229", "C 0.009 2.229 2.229", "C -2.229 -0.009 2.229", "C -2.229 2.229 -0.009", "C 0.009 -2.229 -2.229", "C 2.229 -0.009 -2.229", "C 2.229 -2.229 -0.009", "Si 1.090 3.273 1.090", "Si -3.273 -1.090 1.090", "Si 1.090 1.090 3.273", "Si -1.090 -1.090 3.273", "Si -3.273 1.090 -1.090", "Si -1.090 3.273 -1.090", "Si 1.090 -1.090 -3.273", "Si 1.090 -3.273 -1.090", "Si 3.273 -1.090 -1.090", "Si 3.273 1.090 1.090", "Si -1.090 -3.273 1.090", "Si -1.090 1.090 -3.273"]}, "lattice_strain": {"method": "r²SCAN in VASP 6.6.1 (our patched build): the doped cell's stress, less the undoped cell's and corrected for the plane waves' cutoff and the forces left on its atoms, over the host's stiffness. This is the strain that would free the cell, to first order, averaged over the dopant's orientations. It includes the free carriers' own effect. The bands below are at the undoped lattice, and the gap's further change is the undoped host's under this strain, in r²SCAN.", "known_error": "Against measured lattices, for 17 dopants in Si, Ge, diamond, GaAs, GaSb and two oxides, the median error in the strain over the dopants' density was 0.25 Å³, or 9%, with every sign right, which passed our check. In those oxides, Nb's in SrTiO₃ was 1% too large, and Sn's in In₂O₃ 37% too small. It has no layered host.", "mean_linear_strain_percent": 1.473, "linear_strain_over_the_dopants'_density_ang3": 8.22, "gap's_further_change_eV": 0.029}, "bands": {"method": "Each method is a self-consistent run in VASP 6.6.1 (our patched build) on the structure above, with a Gaussian smearing of 0.08 eV and no spin–orbit coupling. Our own script unfolds its orbitals by projecting them on the host's Bloch states. A doped cell's band edge is where most of the weight of the host's edge state has gone, so the dopant's own states may lie in the gap beyond it. Where the dopant splits degenerate states, an edge or valley is the mean of those that fold onto one k-point of the cell. Changes are from the same cell with no dopant, and an edge's own shift is against the mean potential at the cores of the host's atoms beyond the dopant's neighbours. A share on an atom is that of the weight within all the atoms' spheres. Carriers count as free where over half of their orbital (or 35%, if that gives a whole number of them) lies on the host's few states nearest the edge, or nearly all on its nearest dozen, and the edge itself holds some. Two filled orbitals that share one such state evenly count as one. The plane waves reach 430 eV, with the PAW files C_GW, Si_GW and Sn_d. The array folds host states near the conduction edge onto each other, and the dopant's self-consistent potential mixes them. The scattering potential is the root-mean-square matrix element between those that first become nearly level, about 0.89 eV from the edge and 0.96 Å⁻¹ apart, times the cell's volume. Where a second band is nearly level at the same wavevector, the mean includes the element with it too, which may be zero by symmetry. In the Born approximation the rate of scattering between them goes as its square. It isn't a mobility, and says nothing of scattering between other states. It's left out where the dopant mixes them strongly with further levels. Levels are from the doped cell's valence edge, and their ranges are over the k-points that were run. The dopant's own are the states with over a quarter of their weight on it, within the energies that were looked at. For these levels, an edge that isn't well defined is taken as the undoped cell's, aligned by the potential at the cores, or, in a cell with no free carriers or partly filled band, as its lowest empty level, if that is higher.", "known_error": "For 11 isovalent dopants in tetrahedral hosts and In₂O₃, HSE06's change of gap, with the lattice free, always had the measured sign, and a median error of 0.02 eV, or 18% (15 to 34% in the meta-GGAs). It missed our check on the differences between one host's dopants. In our tests on F in ZnO and Al in Si, a cutoff of 620 eV with finer grids moved the meta-GGAs' change of gap, Fermi level and mass by at most 1%. For Al in 54 atoms of Si, a finer k-mesh moved HSE06's by 3%, 1% and under 1%. The array's shape matters. For 147 dopants in two shapes of cell, scaled to one concentration, r²SCAN's change of gap differed by a median of 0.012 eV (28% of it), and for one in ten by over 0.04 eV, or more than its own size.", "HSE06, a screened hybrid": {"k_mesh": "2×2×2, through Γ", "spin": "It was run without spin.", "outcome": "It gives no free carriers.", "undoped_gap_eV": 2.224, "conduction_edge": {"shift_eV": -0.049, "weight_kept_percent": 93, "on_the_dopant_percent": 5.2}, "valence_edge": {"note": "It isn't well defined, since the dopant spreads its weight over levels that lie well apart.", "split_between": [{"shift_eV": -0.294, "weight_percent": 74}, {"shift_eV": 1.535, "weight_percent": 19}]}, "gap_between_the_cell's_filled_and_empty_bands_at_the_k_points_run_eV": 0.64, "conduction_band_at_the_level_that_one_electron_for_each_dopant_would_reach": {"slope_over_the_undoped_band's": 0.99, "at_each_pair_of_k_points": [0.99, 0.99], "with_only_the_seven_nearest_put_down_to_the_array": 0.99, "with_the_array's_own_slowing": 0.87, "weight_kept_percent": 84, "on_the_dopant_percent": 5.8, "mostly_in_its_shell": "s", "on_the_replaced_atom_when_undoped_percent": 1.2}, "scattering_potential_for_electrons_eV_ang3": 98.0, "impurity_bands_in_the_gap": [{"range_at_its_few_k_points_eV": [-0.17, 1.54], "on_the_dopant_percent": 41, "on_its_neighbours_percent": 25, "can_hold_electrons": 2}, {"range_at_its_few_k_points_eV": [0.79, 1.54], "on_the_dopant_percent": 33, "on_its_neighbours_percent": 21, "can_hold_electrons": 4}], "energies_looked_at_eV": [-1.3, 5.7], "notes": ["Its k-mesh is too coarse to give a wide band's mean level or filling, and may part one such band into several entries."]}, "r²SCAN, a meta-GGA": {"k_mesh": "6×6×6, through Γ", "spin": "It was run without spin.", "outcome": "It gives no free carriers.", "undoped_gap_eV": 1.72, "conduction_edge": {"shift_eV": -0.044, "weight_kept_percent": 93, "on_the_dopant_percent": 4.8}, "valence_edge": {"note": "It isn't well defined, since the dopant spreads its weight over levels that lie well apart.", "split_between": [{"shift_eV": -0.283, "weight_percent": 74}, {"shift_eV": 1.462, "weight_percent": 19}]}, "gap_between_the_cell's_filled_and_empty_bands_at_the_k_points_run_eV": 0.214, "conduction_band_at_the_level_that_one_electron_for_each_dopant_would_reach": {"slope_over_the_undoped_band's": 0.99, "at_each_pair_of_k_points": [0.99, 0.99], "with_only_the_seven_nearest_put_down_to_the_array": 0.98, "with_the_array's_own_slowing": 0.85, "weight_kept_percent": 82, "on_the_dopant_percent": 5.9, "mostly_in_its_shell": "s", "on_the_replaced_atom_when_undoped_percent": 1.1}, "scattering_potential_for_electrons_eV_ang3": 100.0, "impurity_bands_in_the_gap": [{"mean_eV": 0.34, "range_eV": [-0.18, 1.46], "filled_percent": 100, "on_the_dopant_percent": 35, "on_its_neighbours_percent": 24, "can_hold_electrons": 2}, {"mean_eV": 1.07, "range_eV": [0.68, 1.46], "filled_percent": 100, "on_the_dopant_percent": 33, "on_its_neighbours_percent": 21, "can_hold_electrons": 4}], "dopant's_own_levels": [{"shell": "p", "lies": "in the gap", "mean_eV": 0.81, "range_eV": [-0.18, 1.46], "filled_percent": 100, "on_the_dopant_percent": 34}], "energies_looked_at_eV": [-1.3, 5.2]}, "TASK, a meta-GGA made for band gaps": {"k_mesh": "6×6×6, through Γ", "spin": "It was run without spin.", "outcome": "It gives no free carriers.", "undoped_gap_eV": 1.99, "conduction_edge": {"shift_eV": -0.068, "weight_kept_percent": 93, "on_the_dopant_percent": 4.7}, "valence_edge": {"note": "It isn't well defined, since the dopant spreads its weight over levels that lie well apart.", "split_between": [{"shift_eV": -0.288, "weight_percent": 74}, {"shift_eV": 1.584, "weight_percent": 19}]}, "gap_between_the_cell's_filled_and_empty_bands_at_the_k_points_run_eV": 0.338, "conduction_band_at_the_level_that_one_electron_for_each_dopant_would_reach": {"slope_over_the_undoped_band's": 1.0, "at_each_pair_of_k_points": [1.0, 1.0], "with_only_the_seven_nearest_put_down_to_the_array": 0.99, "with_the_array's_own_slowing": 0.84, "weight_kept_percent": 82, "on_the_dopant_percent": 5.6, "mostly_in_its_shell": "s", "on_the_replaced_atom_when_undoped_percent": 1.1}, "scattering_potential_for_electrons_eV_ang3": 120.0, "impurity_bands_in_the_gap": [{"mean_eV": 0.41, "range_eV": [-0.14, 1.58], "filled_percent": 100, "on_the_dopant_percent": 36, "on_its_neighbours_percent": 23, "can_hold_electrons": 2}, {"mean_eV": 1.17, "range_eV": [0.76, 1.58], "filled_percent": 100, "on_the_dopant_percent": 34, "on_its_neighbours_percent": 20, "can_hold_electrons": 4}], "dopant's_own_levels": [{"shell": "p", "lies": "in the gap", "mean_eV": 0.9, "range_eV": [-0.14, 1.58], "filled_percent": 100, "on_the_dopant_percent": 34}], "energies_looked_at_eV": [-1.3, 5.4]}, "LAK, a meta-GGA made for gaps and bonding": {"k_mesh": "6×6×6, through Γ", "spin": "It was run without spin.", "outcome": "It gives no free carriers.", "undoped_gap_eV": 2.132, "conduction_edge": {"shift_eV": -0.102, "weight_kept_percent": 92, "on_the_dopant_percent": 5.0}, "valence_edge": {"note": "It isn't well defined, since the dopant spreads its weight over levels that lie well apart.", "split_between": [{"shift_eV": -0.28, "weight_percent": 74}, {"shift_eV": 1.544, "weight_percent": 19}]}, "gap_between_the_cell's_filled_and_empty_bands_at_the_k_points_run_eV": 0.486, "conduction_band_at_the_level_that_one_electron_for_each_dopant_would_reach": {"slope_over_the_undoped_band's": 1.0, "at_each_pair_of_k_points": [1.0, 1.0], "with_only_the_seven_nearest_put_down_to_the_array": 0.99, "with_the_array's_own_slowing": 0.82, "weight_kept_percent": 79, "on_the_dopant_percent": 5.8, "mostly_in_its_shell": "s", "on_the_replaced_atom_when_undoped_percent": 1.1}, "scattering_potential_for_electrons_eV_ang3": 120.0, "impurity_bands_in_the_gap": [{"mean_eV": 0.43, "range_eV": [-0.08, 1.54], "filled_percent": 100, "on_the_dopant_percent": 36, "on_its_neighbours_percent": 24, "can_hold_electrons": 2}, {"mean_eV": 1.16, "range_eV": [0.79, 1.54], "filled_percent": 100, "on_the_dopant_percent": 34, "on_its_neighbours_percent": 21, "can_hold_electrons": 4}], "dopant's_own_levels": [{"shell": "p", "lies": "in the gap", "mean_eV": 0.9, "range_eV": [-0.08, 1.54], "filled_percent": 100, "on_the_dopant_percent": 35}], "energies_looked_at_eV": [-1.3, 5.5]}}, "run_times": ["PBEsol relaxation of a doped cell in VASP, 6 runs (64 atoms): 143 to 324 s each on 8 vCPUs (AMD EPYC, Intel Xeon).", "r²SCAN relaxation of a doped cell in VASP, 2 runs (54 to 64 atoms): 498 to 523 s each on 8 vCPUs (AMD EPYC, Intel Xeon).", "r²SCAN relaxation of a doped cell in VASP (64 atoms): 1,809 s on 16 vCPUs (AMD EPYC).", "r²SCAN stress of the doped cell in VASP (54 atoms): 584 s on 16 vCPUs (AMD EPYC).", "r²SCAN stress of the undoped cell in VASP (54 atoms): 946 s on 16 vCPUs (AMD EPYC).", "r²SCAN bands of the doped cell in VASP (54 atoms): 549 s on 16 vCPUs (AMD EPYC).", "r²SCAN bands of the undoped cell in VASP (54 atoms): 290 s on 32 vCPUs (AMD EPYC).", "TASK bands of the doped cell in VASP (54 atoms): 693 s on 16 vCPUs (AMD EPYC).", "TASK bands of the undoped cell in VASP (54 atoms): 281 s on 32 vCPUs (AMD EPYC).", "LAK bands of the doped cell in VASP (54 atoms): 557 s on 16 vCPUs (Intel Xeon).", "LAK bands of the undoped cell in VASP (54 atoms): 185 s on 32 vCPUs (AMD EPYC).", "HSE06 bands of the doped cell in VASP (54 atoms): 812 s on 32 vCPUs (AMD EPYC).", "HSE06 bands of the undoped cell in VASP (54 atoms): 995 s on 32 vCPUs (AMD EPYC)."]}